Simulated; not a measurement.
{"formula": "HgInAsSe", "space_group": "R3m", "property": "point defect", "of": {"defect": "O on As's site"}, "method": {"name": "r²SCAN+rVV10 supercell at one k-point, searched from several starting structures in PBEsol, corrected for its size, and set against HSE06's band edges", "program": "VASP 6.6.1, with our DFT code for the band edges and the permittivity, and pydefect 0.10.1 for the correction", "known_error": "Twenty donors' levels were 0.15 eV from measured ones on average, but the seven deeper than 0.1 eV were 0.4 off and the worst 1.4; formation energies were 0.5 eV off for Schottky and Frenkel pairs, nearly all in halides, and a like calculation of neutral oxygen vacancies was 0.8 eV off; those tests had no host whose gap r²SCAN closes."}, "notes": ["Charges from +1 to −1 were calculated, in a supercell of 48 atoms whose images lie 11.4 Å apart. There, at one mean-value k-point, away from Γ, VASP relaxed eleven defect structures with PBEsol, and then, with r²SCAN+rVV10, the best at each charge that the defect held. A relaxation stops, often at its first step in the second functional, once it is predicted to gain under 4 meV more in the first or 8 meV in the second, and that gain is counted. One that runs out of steps may have up to 50 meV left. The size correction (after Kumagai and Oba) uses a static permittivity of 16.0 to 18.5 by axis, from our DFT code's perturbation theory with r²SCAN. That functional gives this crystal next to no gap, so the permittivity is a rough one, from a coarse k-mesh that avoids the points of high symmetry.", "O₂ is taken as no richer than at 1000 K and 1 bar, and all else is at 0 K."], "caution": "Some of these results are doubtful; see the notes after them.", "structure": {"cell": {"a": 4.311, "c": 21.274}, "sites": [["Hg", "3a", 0, 0, 0], ["In", "3a", 0, 0, 0.4926], ["As", "3a", 0, 0, 0.1207], ["Se", "3a", 0, 0, 0.6159]], "relaxed_in": "r²SCAN+rVV10", "starting_structure": "a calculated one, made by putting other elements into a structure from the Materials Project or the Crystallography Open Database and relaxing it with the learned potential PET-OMat"}, "values": {"host_band_gap_eV": 0.2, "stable_charges": [1, 0], "transition_levels": [{"charges": "+1/0", "above_valence_band_eV": 0.2, "below_conduction_band_eV": 0.0, "kind": "shallow donor"}], "formation_energy_with_fermi_level_at_valence_band_top_eV": {"+1": 1.07, "0": 1.27}, "formation_energy_with_fermi_level_in_mid_gap_eV": 1.17, "growth_for_these_energies": {"favours_the_defect": "most", "chemical_potentials_from_elements_at_0_K_eV": {"O": -2.7, "As": 0.0}, "in_equilibrium_with": ["the phases into which the crystal would decompose, in its place", "elemental As", "solid InAs from the Materials Project", "solid In₂O₃ from the Materials Project"]}}, "ground_state": {"method": "r²SCAN+rVV10", "program": "our DFT code", "energy_above_hull_meV_per_atom": 24, "magnetic_order": "none"}, "notes_on_the_results": {"notes": ["Aligned by the mean electrostatic potential, HSE06's valence-band top lies 0.18 eV below r²SCAN+rVV10's, and its conduction-band bottom 0.03 eV above r²SCAN+rVV10's, whose gap is 0.00 eV with the supercell's settings. Since its bands meet or nearly do, r²SCAN+rVV10's edges needn't be the same states as HSE06's, so whatever rests on them is rough. Spin–orbit coupling is left out, and may narrow that gap by up to a few tenths of an eV. Unless it is said below, a deep level stays put while those edges move, so its depth changes by that edge's shift.", "The level (+1/0) is shallow: no deeper state of its electron was found by a search that began in PBEsol, and a hydrogen-like model with a calculated band mass of 0.064 free-electron masses binds it by under 0.01 eV.", "At a charge of +1, it has 3 In at 2.19 Å, where As had 1 Hg at 2.57 Å and 3 In at 2.62 Å (of which 1 Hg is now 3.94 Å away), and lies 0.5 Å off the site, and one Hg atom has moved 0.8 Å away from the defect's site.", "These energies put the crystal 24 meV per atom above its competing phases of other formulas, which is within the functional's error, so it is taken as level with them, which narrows the chemical potentials' range or fixes them.", "With the Fermi level at the valence-band top, the formation energy is 2.64 eV at a charge of −1. By these runs that charge is never stable, and in a larger cell the defect may not keep it.", "With so narrow a gap in r²SCAN the bands are far from parabolic, so the band mass is rough, and so is a shallow level's depth. Only the nearest neighbours are listed, so longer bonds may be left out.", "The remaining notes are on the crystal's structure and ground state.", "The ground state's bands, in r²SCAN+rVV10, touch or overlap only slightly, and that functional can close a real gap."]}, "run_times": {"this_property": ["Our DFT code, r²SCAN single point, 2 runs (4 atoms): 4 s (108 k-points) and 31 s (2,048 k-points) on 4 vCPUs (AMD EPYC).", "Our DFT code, r²SCAN single point with band energies, 2 runs (4 atoms, 500 k-points): 13 s (bands at 3 k-points) and 22 s (bands at 213 k-points) on 4 vCPUs (AMD EPYC).", "Our DFT code, r²SCAN single point with band energies (4 atoms, 500 k-points, bands at 663 k-points): 14 s on 16 vCPUs (AMD EPYC).", "Our DFT code, HSE06 single point (4 atoms, 196 k-points): 37 s on 16 vCPUs (AMD EPYC).", "Our DFT code, HSE06 single point with band energies, 2 runs (4 atoms, 196 k-points, bands at 3 k-points): 47 to 57 s each on 16 vCPUs (AMD EPYC).", "Our DFT code, r²SCAN single point with band energies (4 atoms, 196 k-points, bands at 4 k-points): 4 s on 4 vCPUs (AMD EPYC).", "Our DFT code, r²SCAN DFPT permittivity and Born charges with their ground state (4 atoms, 64 k-points): 82 s on 4 vCPUs (AMD EPYC).", "Our DFT code, r²SCAN DFPT Γ-point phonons with their ground state (4 atoms, 64 k-points): 3.2 min on 4 vCPUs (AMD EPYC).", "pydefect, finite-size charge corrections, 10 runs: 2 to 3 s each on 4 vCPUs (AMD EPYC), summing to 25 s.", "Its runs, timed or not, include those on the perfect crystal, and any on an element, but not those behind its hull of competing phases."]}}